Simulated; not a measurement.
{"formula": "GaAlN2", "space_group": "I-42d", "property": "Seebeck coefficient against doping and temperature", "of": {"carriers": "electrons"}, "method": {"name": "Boltzmann equation at a constant relaxation time, on r²SCAN's bands with spin–orbit coupling", "program": "The DFT code and BoltzTraP2 26.3.1"}, "notes": ["BoltzTraP2 interpolated the bands from 253 k-points that symmetry leaves distinct, and misses further points near the edges by about 1 meV.", "Each mass is that of one parabolic band with as many electrons and the same conductivity or Seebeck coefficient.", "The values without an axis are for grains of all orientations side by side.", "While one sign of carrier conducts, the coefficient depends on how the relaxation time changes with energy, and not on its length. The second set of values has scattering in proportion to the density of states, which in doped crystals missed measurements by more, nearly always falling short, and sometimes had the wrong sign.", "Doping only moves the Fermi level in the static crystal's bands, which is crude at 10²¹ per cm³. Phonon drag and polarons are left out, and whether the crystal can be so doped or so heated isn't calculated.", "The remaining notes are on the crystal's structure and ground state.", "The gap in r²SCAN is typically 20 to 30% too narrow, by our tests."], "caution": "Some of these results are doubtful; see the notes after them.", "values": {"net_doping_per_cm3": [1e+18, 1e+19, 1e+20, 1e+21], "seebeck_coefficient_microvolt_per_K": {"300 K": [-321, -142, -38, null], "600 K": [-412, -221, -78, null], "900 K": [-470, -276, -120, null]}, "seebeck_coefficient_with_scattering_by_density_of_states_microvolt_per_K": {"300 K": [-272, -104, -20, null], "600 K": [-360, -173, -38, null], "900 K": [-411, -218, -57, null]}, "seebeck_coefficient_by_axis_microvolt_per_K": {"a": {"300 K": [-321, -142, -38, null], "600 K": [-412, -221, -78, null], "900 K": [-470, -277, -121, null]}, "c": {"300 K": [-321, -142, -38, null], "600 K": [-411, -221, -77, null], "900 K": [-469, -276, -119, null]}}, "conductivity_over_relaxation_time_1e18_per_ohm_m_s": {"300 K": [0.11, 1.0, 9.1, null], "600 K": [0.1, 0.99, 9.0, null], "900 K": [0.096, 0.95, 8.7, null]}, "conductivity_over_relaxation_time_by_axis_1e18_per_ohm_m_s": {"a": {"300 K": [0.11, 1.0, 9.1, null], "600 K": [0.1, 1.0, 9.0, null], "900 K": [0.097, 0.96, 8.8, null]}, "c": {"300 K": [0.11, 1.0, 9.1, null], "600 K": [0.1, 0.99, 8.9, null], "900 K": [0.096, 0.95, 8.6, null]}}, "fermi_level_above_the_conduction_band_bottom_eV": {"300 K": [-0.03, 0.05, 0.28, null], "600 K": [-0.12, 0.02, 0.27, null], "900 K": [-0.23, -0.04, 0.25, null]}, "conductivity_mass_in_electron_masses": {"300 K": [0.27, 0.27, 0.31, null], "600 K": [0.28, 0.28, 0.31, null], "900 K": [0.29, 0.3, 0.32, null]}, "seebeck_mass_in_electron_masses": {"300 K": [0.26, 0.26, 0.28, null], "600 K": [0.26, 0.27, 0.29, null], "900 K": [0.28, 0.28, 0.33, null]}, "highest_power_factor_over_relaxation_time_1e10_W_per_m_K2_s": {"300 K": 2.1, "600 K": 9.5, "900 K": 23}, "doping_at_that_power_factor_per_cm3": {"300 K": 1e+19, "600 K": 3e+20, "900 K": 4e+20}, "seebeck_coefficient_at_that_power_factor_microvolt_per_K": {"300 K": -129, "600 K": -63, "900 K": -94}, "with_a_coefficient_of_at_least_100_microvolt_per_K": {"highest_power_factor_over_relaxation_time_1e10_W_per_m_K2_s": {"600 K": 5.8, "900 K": 16}, "doping_at_that_power_factor_per_cm3": {"600 K": 4e+19, "900 K": 2e+20}, "seebeck_coefficient_at_that_power_factor_microvolt_per_K": {"600 K": -130, "900 K": -101}}, "gap_of_these_bands_eV": 3.43}, "structure": {"cell": {"a": 4.432, "c": 8.871}, "sites": [["Ga", "4a", 0, 0, 0], ["Al", "4b", 0, 0, 0.5], ["N", "8d", 0.2626, 0.25, 0.125]], "relaxed_in": "r²SCAN", "starting_structure": "a calculated one from the Alexandria database"}, "ground_state": {"method": "r²SCAN", "program": "dft", "energy_above_hull_meV_per_atom": 14, "magnetic_order": "none"}, "notes_on_the_results": {"notes": ["The bands have a gap of 3.43 eV, against a gap of 3.43 eV without spin–orbit coupling.", "Within 0.3 eV of their bottom, the conduction bands have minima at Γ (one valley).", "A null Seebeck coefficient at one doping is where the Fermi level would lie over 0.5 eV beyond the gap, which wasn't calculated.", "The highest power factor is sought among the dopings of 10¹⁷ to 10²¹ per cm³ that give the coefficient the carriers' own sign, and leave the Fermi level within 0.5 eV of the gap. At 600 and 900 K it is still rising at one of those limits. At 600 and 900 K its coefficient is under 100 μV/K in size, so the carriers' own conduction of heat would leave a poor thermoelectric.", "The remaining notes are on the crystal's structure and ground state.", "Another structure of this formula, one from the Materials Project in space group P3m1, lies 6 meV per atom below the crystal."], "on_the_method": {"known_error": "In our only tests with gaps over 1 eV in r²SCAN, on three oxides and TiCoSb, whose gaps reach 2.2 eV, it fell short of all 14 measured coefficients, typically by a third."}}, "run_times": {"this_property": ["r²SCAN+SOC single point with band energies, 3 runs (8 atoms, 5×5×5 k-mesh): from 6 s (bands at 50 k-points) to 13 s (bands at 141 k-points) on 16 vCPUs (AMD EPYC), summing to 29 s.", "r²SCAN+SOC single point with band energies (8 atoms, 5×5×5 k-mesh, bands at 5 k-points): 6 s on 4 vCPUs (AMD EPYC).", "BoltzTraP2, band interpolation and Boltzmann transport (8 atoms, 16 bands, 253 irreducible k-points): 21 s on 4 vCPUs (Intel Xeon).", "BoltzTraP2, band interpolation and search for valleys (8 atoms, 16 bands, 253 irreducible k-points): 21 s on 4 vCPUs (Intel Xeon).", "Together these used 11 vCPU-minutes."]}}